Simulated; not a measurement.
{"formula": "Ni4Au2Si7", "space_group": "C2/m", "property": "relaxed structure and formation energy", "method": {"name": "r²SCAN", "program": "dft", "known_error": "On alloys and other crystals with few anions or none in our tests, it missed measured formation enthalpies by 0.05 eV per atom and volumes by 1.5% on average."}, "notes": ["A learned potential took the relaxation's first steps, and DFT finished it. No distortion of lower symmetry was looked for, except any that an order of spins or orbitals brings, so the crystal may be unstable against one.", "The values with spin–orbit coupling rest on a further run, with no atom moved. All the others leave it out.", "The hull is built from a list of measured and predicted phases of these elements, in the same method. Most of those were relaxed by a learned potential and then loosely by DFT, which in a few left the potential's cell as it was.", "In our tests the cohesive energies of 22 transition metals missed by 0.4 eV per atom on average, and a compound carries its elements' errors in proportion.", "The states at the Fermi level are averaged over about 0.1 eV.", "A label such as Ni1 counts that element's sites, in the structure's order.", "The formation energy is relative to ferromagnetic fcc Ni, fcc Au and diamond Si.", "Our list of phases has no other structure of this formula, so none was compared."], "structure": {"cell": {"a": 12.775, "b": 3.758, "c": 7.937, "beta": 109.98}, "sites": [["Ni", "4i", 0.1552, 0, 0.588], ["Ni", "4i", 0.4943, 0, 0.8318], ["Au", "4i", 0.3065, 0, 0.9067], ["Si", "2a", 0, 0, 0], ["Si", "4i", 0.0051, 0, 0.3352], ["Si", "4i", 0.3345, 0, 0.5755], ["Si", "4i", 0.3468, 0, 0.2421]], "relaxed_in": "r²SCAN", "before_relaxation": {"source": "a calculated one from the Materials Project", "space_group": "C2/m", "cell": {"a": 12.764, "b": 3.757, "c": 7.943, "beta": 110.01}, "sites": [["Ni", "4i", 0.1553, 0, 0.5878], ["Ni", "4i", 0.4944, 0, 0.8319], ["Au", "4i", 0.3066, 0, 0.9067], ["Si", "2a", 0, 0, 0], ["Si", "4i", 0.0049, 0, 0.3352], ["Si", "4i", 0.3346, 0, 0.5756], ["Si", "4i", 0.3465, 0, 0.242]]}}, "values": {"formation_energy_eV_per_atom": -0.334, "energy_above_hull_meV_per_atom": 0, "cohesive_energy_eV_per_atom": 4.81, "band_gap_eV": 0.0, "states_at_fermi_level_per_eV_per_atom": 0.14, "unenhanced_sommerfeld_coefficient_mJ_per_K2_per_mol_of_atoms": 0.33, "density_g_per_cm3": 7.65, "volume_Å3_per_atom": 13.77, "magnetic_order": "none", "formation_energy_with_spin_orbit_eV_per_atom": -0.339, "band_gap_with_spin_orbit_eV": 0.0, "states_at_fermi_level_with_spin_orbit_per_eV_per_atom": 0.14, "dimensions_of_bonding": 3, "is_polar": false, "nearest_neighbours_Å": {"Ni–Si": 2.25, "Au–Si": 2.53}, "neighbours": {"Ni1": "7 Si at 2.25 to 2.33 Å and 1 Au at 2.61 Å", "Ni2": "6 Si (2 at 2.29, 3 at 2.30 and 1 at 2.34 Å), 1 Ni at 2.62 Å and 2 Au at 2.66 and 2.68 Å", "Au": "6 Si at 2.53 to 2.99 Å, 3 Ni (1 at 2.61, 1 at 2.66 and 1 at 2.68 Å) and 2 Au at 3.05 Å", "Si1": "4 Ni at 2.29 Å, 2 Si at 2.64 Å and 4 Au at 2.99 Å", "Si2": "4 Ni (1 at 2.25, 2 at 2.30 and 1 at 2.33 Å) and 6 Si at 2.64 to 2.69 Å", "Si3": "4 Ni (2 at 2.31, 1 at 2.33 and 1 at 2.34 Å), 3 Si (2 at 2.69 and 1 at 2.70 Å) and 1 Au at 2.77 Å", "Si4": "3 Ni (1 at 2.30 and 2 at 2.32 Å), 3 Au (1 at 2.53 and 2 at 2.68 Å) and 3 Si (2 at 2.67 and 1 at 2.70 Å)"}, "lowest_mixture_of_other_formulas": [{"formula": "Ni3AuSi6", "space_group": "R-3m", "share_of_atoms": 0.769, "formation_energy_eV_per_atom": -0.335, "structure_is_from": "the Materials Project"}, {"formula": "NiSi", "space_group": "Pnma", "share_of_atoms": 0.154, "formation_energy_eV_per_atom": -0.475, "structure_is_from": "the Materials Project"}, {"formula": "Au", "share_of_atoms": 0.077}], "energy_above_that_mixture_meV_per_atom": -3}, "notes_on_the_results": {"notes": ["The relaxed crystal is itself among the listed phases, one from the Materials Project, and the Materials Project or the COD lists a sample in its space group.", "No lower state came from starting with parallel spins."]}, "run_times": {"relaxation_and_ground_state": ["r²SCAN single point, 2 runs (13 atoms): 16 s (200 k-points, light settings) and 27 s (60 k-points, spin-polarised) on 4 vCPUs (AMD EPYC).", "r²SCAN single point, 3 runs (13 atoms): from 10 s to 38 s (both of those: 200 k-points, spin-polarised, light settings) on 16 vCPUs (AMD EPYC), summing to 62 s.", "r²SCAN relaxation (13 atoms, 225 k-points, 6 steps): 52 s on 16 vCPUs (AMD EPYC).", "r²SCAN single point with band energies (13 atoms, 288 k-points, bands at 314 k-points): 15 s on 16 vCPUs (AMD EPYC).", "r²SCAN single point with density of states (13 atoms, 108 k-points, 864-point k-mesh for the density of states): 8 s on 16 vCPUs (AMD EPYC).", "r²SCAN+SOC single point with density of states (13 atoms, 108 k-points, 864-point k-mesh for the density of states): 1.9 min on 16 vCPUs (AMD EPYC).", "Together these used 71 vCPU-minutes."]}}